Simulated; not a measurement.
{"material": "amorphous Si₆₀Sr₄₀ oxide", "nominal_atomic_percent": {"O": 61.54, "Si": 23.08, "Sr": 15.38}, "how_its_cells_were_made": "The learned potential PET-MAD-S 1.6 cooled 6 melts of about 100 atoms (starting temperature 3800 to 4400 K) at 83 to 97 K/ps, with its pressure corrected to DFT's, to 45% of their starting temperature, and then to 300 K in a few ps. VASP, in r²SCAN+rVV10 without spin, then relaxed each glass's atoms and volume at 0 K. Springs kept the hot anions from pairing. So fast a quench leaves more disorder than a real glass has, and the composition may really crystallise or unmix.", "cell": "Number 1 of 6. One cell's values scatter about the glass's.", "atoms_in_the_cell": {"O": 61, "Si": 23, "Sr": 15}, "structure": {"method": "A learned potential's quench, last relaxed in r²SCAN+rVV10 by our DFT code.", "cubic_cell_side_angstrom": 11.362, "positions_angstrom": {"O": [[8.94, 5.61, 7.5], [2.47, 9.01, 6.69], [4.23, 6.36, 7.82], [8.1, 4.89, 4.23], [2.37, 4.69, 8.57], [7.55, 10.4, 2.9], [11.08, 6.65, 10.1], [0.5, 0.51, 10.58], [6.13, 6.13, 5.39], [9.87, 10.05, 10.88], [6.25, 9.85, 5.26], [7.83, 1.73, 3.79], [6.1, 1.79, 8.02], [1.82, 3.08, 6.48], [7.13, 3.41, 9.82], [2.6, 6.73, 4.78], [2.87, 2.49, 3.5], [10.24, 4.47, 2.89], [10.05, 0.55, 4.1], [6.6, 7.86, 0.76], [0.13, 5.02, 0.7], [0.38, 10.84, 6.0], [0.89, 9.82, 0.8], [1.9, 7.06, 0.09], [4.69, 4.64, 9.9], [4.7, 1.88, 5.7], [1.19, 2.48, 9.06], [7.24, 1.25, 1.34], [3.0, 9.26, 9.24], [5.58, 0.29, 3.26], [5.13, 8.91, 3.07], [7.58, 0.76, 9.75], [10.51, 0.31, 1.51], [6.31, 4.4, 0.8], [11.28, 7.03, 7.27], [5.37, 9.13, 7.89], [0.61, 9.85, 8.38], [11.07, 9.64, 3.1], [6.78, 3.61, 6.22], [10.5, 5.5, 5.34], [10.73, 0.84, 8.14], [3.78, 6.43, 2.37], [5.02, 10.29, 10.45], [9.56, 9.91, 7.33], [0.69, 2.86, 2.06], [11.22, 4.36, 7.7], [1.18, 0.52, 3.18], [9.76, 3.01, 5.08], [8.53, 1.11, 6.31], [4.96, 7.73, 10.12], [7.49, 8.41, 9.63], [6.9, 5.96, 10.12], [5.18, 1.93, 10.63], [10.96, 7.51, 1.34], [2.77, 1.39, 1.14], [1.73, 8.1, 2.77], [5.6, 4.14, 3.8], [10.08, 2.49, 10.07], [4.53, 3.8, 7.41], [1.42, 5.33, 2.99], [2.74, 0.13, 7.87]], "Si": [[1.32, 3.61, 7.87], [11.03, 11.3, 3.02], [4.01, 4.92, 8.44], [2.44, 6.63, 3.19], [6.43, 1.85, 9.66], [7.14, 0.64, 2.8], [9.03, 1.54, 4.89], [5.5, 2.66, 6.77], [0.36, 4.43, 2.18], [0.38, 6.56, 0.16], [6.55, 7.51, 10.58], [4.68, 9.18, 9.33], [10.47, 5.68, 7.01], [6.18, 4.56, 10.58], [2.22, 10.0, 7.93], [1.93, 1.82, 2.41], [10.92, 10.75, 7.36], [6.05, 10.06, 3.7], [9.65, 4.48, 4.41], [11.07, 10.82, 0.18], [11.25, 1.59, 9.5], [0.47, 8.72, 1.94], [6.61, 4.65, 4.93]], "Sr": [[3.35, 4.25, 5.0], [7.46, 10.38, 0.05], [7.21, 10.77, 7.36], [8.89, 2.96, 7.89], [4.47, 8.1, 5.74], [3.16, 0.77, 10.22], [1.82, 7.09, 8.88], [0.57, 8.4, 5.38], [8.83, 2.94, 0.63], [2.45, 0.92, 5.58], [4.91, 2.54, 1.86], [6.79, 6.74, 7.66], [9.85, 8.34, 9.13], [6.15, 6.38, 2.59], [3.8, 8.48, 0.94]]}}, "density": {"method": "The volume that VASP's r²SCAN+rVV10 gave after the learned potential's quench.", "known_error": "It was 4% from the measured density (root mean square) in 45 oxide glasses and dense films.", "g_per_cm3": 3.32}, "thermal_conductivity": {"method": "Calculated by the harmonic theory of Allen and Feldman, in r²SCAN+rVV10 without spin, by our plane-wave PAW DFT code. That relaxed the cell's atoms again at its volume, to 0.003 eV/Å, and found its force constants by perturbation theory, at 500 eV and Γ. They were interpolated to 4×4×4 wavevectors, with the long-ranged forces of the Born charges. A mode's diffusivity sums its couplings to the others by the heat flux, and we gave that sum's delta function a Gaussian's standard deviation of 1.3 meV, which is four spacings of the lower half of the modes. The modes have Bose–Einstein statistics, and the structure is frozen at every temperature. Anharmonicity, the long free paths of sound waves, any electrons' heat and a film's interfaces are left out.", "known_error": "It usually reads low, and it failed its check on films. For about 55 bulk oxide glasses at room temperature, it gave a median 0.8 of the measured value, and 0.65 to 1.1 for eight in ten. About a quarter of those were measured as diffusivities, which we multiplied by our own heat capacities. For 19 oxide and nitride films the median was 0.8 too, but that range was 0.5 to 1.6, and it predicted the changes between one laboratory's films no better than assuming none. In–Zn and In–Ga–Zn oxides read 0.45 to 0.75, and no oxide of Hf or Zr could be checked. Other temperatures are nearly unchecked, and the cold values can be much lower still, as Si₃N₄'s was at 100 K.", "at_300_k_w_per_m_k": 0.58, "along_x_y_and_z_at_300_k_w_per_m_k": [0.534, 0.62, 0.585], "by_temperature_w_per_m_k": {"100 K": 0.352, "150 K": 0.444, "200 K": 0.504, "250 K": 0.547, "300 K": 0.58, "400 K": 0.625, "500 K": 0.653, "600 K": 0.672}}, "dielectric_response": {"method": "Perturbation theory in r²SCAN+rVV10 by our DFT code, on a shifted 2×2×2 mesh, with the ions' part from the harmonic modes at Γ. One soft mode can dominate that part in a cell.", "known_error": "These weren't themselves checked against measurements. In 356 oxide cells both constants were a median 2% above those of a method in VASP, whose static constant erred by about 25% against measured oxides. That one was 1.6 to 1.8 times too high for five of nine films with much La or Zr, and only 0.4 to 0.6 of the four highest measured constants, those of Nb₂O₅, SrTa₂O₆, LaLuO₃ and a bismuth borate.", "electronic_dielectric_constant": 2.56, "static_dielectric_constant": 7.65, "mean_born_charges_e": {"O": -1.74, "Si": 3.04, "Sr": 2.42}}, "run_times": ["r²SCAN+rVV10 relaxation, perturbation theory with a field and Allen–Feldman sums in our DFT code (99 atoms): 546 s on 16 vCPUs (AMD EPYC)."]}